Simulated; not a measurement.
{"step": "HN(CH3)2* → N(CH3)2* + H*", "face": "ZrSi₂(021)", "about": "Part of a network of reactions for the thermal atomic layer deposition of ZrSi2 on itself. The slab was cut from the crystal at rev-vdW-DF2's lattice (a = 3.698, b = 14.789, c = 3.674 Å), and is 8.9 Å thick, with its lowest 56% of atoms held and Si outermost. In rev-vdW-DF2 it had the lowest surface energy, by only 2.8%, of 36 endings of 9 low-index faces that aren't polar, each in its smallest cell, at chemical potentials midway between those of the film's equilibria with its two neighbouring solids. In rev-vdW-DF2's tests of this slab with Cl, CO and an adatom, a finer k-mesh than the energies' moved an energy of adsorption by up to 0.02 eV (1.3%), a wider cell (where the site was the same) by 0.03 eV (2.3%), and more held layers by 0.10 eV (7.1%), where the percentages are of those energies' mean size. By rev-vdW-DF2's static energies this ending would take up more Si even at the film's Si-poor limit, so a lone fragment here binds to a face that would probably be partly covered.", "method": "Plane-wave PAW DFT in our DFT code. rev-vdW-DF2 made the structures and vibrations, from starts that learned potentials proposed, and r²SCAN+rVV10, optB88-vdW and RPBE are single points on those structures. optB88-vdW is close kin to rev-vdW-DF2, so their agreement shows little, and RPBE has no dispersion, so it binds large fragments too weakly. A star marks what is adsorbed. Each fragment is alone in its cell on a clean face, where a film that grows is crowded and rough. Energies are electronic, with no zero-point energy unless they say so. The slab is Zr18Si36, with its lowest 30 atoms held, in a cell of 0.92 nm² by 25 Å, with a dipole correction. Its k-mesh is 2×2 shifted for structures and 3×3 for energies, which are extrapolated from a Gaussian smearing of 0.2 eV. Each energy had a search for lower electronic states. rev-vdW-DF2's also tested for a magnet, and the other methods have spin only where it found one. Wavenumbers are with the slab held still, so by the reduced mass the stretch of a bond to one of its atoms is too low, by up to about half where that atom is much the lighter. Reactants and products are each at their lowest found, and apart, from runs that aren't among those timed here. Free molecules and solids were relaxed in rev-vdW-DF2 too, in cells and meshes of their own, and each method has one cutoff for them and the slab. Atoms count as bonded within 1.22 times the sum of their covalent radii plus 0.1 Å, and hollows of different stacking aren't told apart.", "search": "The learned potential PET-MAD began 18 scans and 40 guesses with the bonds half made, and refined the lowest, which it also tried at 24 other places. Another learned potential climbed from 32 copies of the lowest tops. DFT tried 4 of the lowest paths, and a lower one may exist. Moves between sites and conformers are taken to be faster than the step. One calculator jumped between all these structures, which is the likely cause of any warning on its trajectory's energy.", "known_errors": ["Against 15 barriers of small molecules on Ru, Rh, Ir and NiAl, derived from measurements (three are those of functionals that match molecular beams, one of them RPBE), the mean absolute error was 0.41 eV (46% of the mean size) in rev-vdW-DF2, 0.50 (55%) in r²SCAN+rVV10, 0.35 (39%) in optB88-vdW and 0.16 (18%) in RPBE. On average rev-vdW-DF2 put the 7 from the gas 0.56 eV (77%) too low, the 5 splittings on the surface 0.29 eV (31%) too low and the 3 recombinations 0.28 eV (22%) too high. In rev-vdW-DF2, 29 differences between them of over 0.2 eV (0.87 on average) were 58% off, and 86% had the right sign. So rev-vdW-DF2 missed our pass mark (0.2 eV and 25%, with differences under 50% off and 85% right in sign). RPBE met it. Trends between faces are barely tested. No measured case had a halogen, a precursor or a large ligand, or was on Mo or a silicide.", "A random 162 steps were searched again on PET-MAD alone, about three times as hard and from another seed. In rev-vdW-DF2 its top was over 0.1 eV lower (about 14% of a typical barrier) in 24, and that much higher in 11. Only 10 of the lower ones were converged saddles that lead to the products, and those were at most 0.5 eV lower.", "As a test of the program alone, VASP made r²SCAN+rVV10 single points on the same structures for 1099 steps of smaller fragments without spin. Its barriers differed from our DFT code's by a mean 0.004 eV (0.6% of their mean size), and by at most 0.03."], "outcome": "The top is a saddle that was converged on DFT's forces, with a negative curvature along its mode. DFT relaxations from its two sides gave the structures before and after it. Those could stop at 0.05 eV/Å, so either may be a shelf and no true minimum.", "top_above_the_reactants_eV": {"rev-vdW-DF2": 0.77, "r²SCAN+rVV10": 0.83, "optB88-vdW": 0.78, "RPBE": 0.84, "range": "0.07 eV, 9% of their mean size (0.06 eV without RPBE)"}, "top_above_the_free_molecule_eV": {"rev-vdW-DF2": -0.29, "r²SCAN+rVV10": -0.37, "optB88-vdW": -0.27, "RPBE": 0.66, "range": "1.03 eV, 259% of their mean size (0.10 eV without RPBE)", "signs": "differ, but only by RPBE's"}, "reaction_energy_eV": {"rev-vdW-DF2": -0.93, "r²SCAN+rVV10": -0.95, "optB88-vdW": -0.95, "RPBE": -0.74, "range": "0.21 eV, 24% of their mean size (0.02 eV without RPBE)", "signs": "agree"}, "rates": {"about": "By transition-state theory, at kT/h over the highest in free energy of the top and the two sides, with no tunnelling, diffusion or count of equivalent paths. Where two fragments meet, a constant is per site, and is to be multiplied by both coverages. The adsorbate's atoms vibrate harmonically on a rigid slab, with imaginary modes and those under 50 cm⁻¹ raised to that, which understates the entropy of what is loosely bound.", "°C": [200, 300, 400], "forward": {"rev-vdW-DF2_zero_point_change_to_the_top_eV": -0.23, "rev-vdW-DF2_prefactor_over_the_top_at_300_°C_per_s": "4.5e+12", "log10_rate_constant_per_s": {"rev-vdW-DF2": [6.8, 7.9, 8.7], "r²SCAN+rVV10": [6.3, 7.4, 8.3], "optB88-vdW": [6.8, 7.9, 8.6], "RPBE": [6.1, 7.3, 8.2], "range": [0.7, 0.6, 0.5], "range_without_RPBE": [0.5, 0.5, 0.4]}}, "backward": {"rev-vdW-DF2_zero_point_change_to_the_top_eV": -0.09, "rev-vdW-DF2_prefactor_over_the_top_at_300_°C_per_s": "2.9e+13", "log10_rate_constant_per_s": {"rev-vdW-DF2": [-3.8, -0.7, 1.5], "r²SCAN+rVV10": [-4.6, -1.4, 0.9], "optB88-vdW": [-4.1, -0.9, 1.3], "RPBE": [-2.6, 0.3, 2.3], "range": [2.0, 1.7, 1.4], "range_without_RPBE": [0.8, 0.7, 0.6]}}, "from_the_gas": {"about": "Of an ideal gas that is trapped at every collision, and then either leaves or takes this step, on 15 sites a nm².", "collisions_per_site_and_s_at_10_Pa": [12000.0, 11000.0, 10000.0], "log10_chance_per_collision": {"rev-vdW-DF2": [-0.2, -0.7, -1.0], "r²SCAN+rVV10": [0.0, -0.2, -0.5], "optB88-vdW": [-0.3, -0.8, -1.1], "RPBE": [-10.0, -8.9, -8.1], "range": [10.0, 8.7, 7.6], "range_without_RPBE": [0.3, 0.6, 0.6]}}}, "in_rev-vdW-DF2": {"apart": {"HN(CH3)2*": "N to 1 Si", "N(CH3)2*": "N to 1 Si and 1 Zr", "H*": "H to 1 Si and 1 Zr"}, "along_the_path": {"before": {"eV_against_the_top_on_the_structures_mesh": -0.78, "parting_N5–H6_Å": 1.04, "bonded": "N to 1 Si"}, "top": {"eV_against_the_top_on_the_structures_mesh": 0.0, "parting_N5–H6_Å": 1.56, "bonded": "N to 1 Si; H to 1 Si"}, "after": {"eV_against_the_top_on_the_structures_mesh": -1.09, "parting_N5–H6_Å": 3.92, "bonded": "N to 1 Si; H to 1 Si and 1 Zr"}}, "at_the_top": {"bonds_to_the_slab_Å": {"N5–Si(s)": [1.87], "H6–Si(s)": [1.75]}, "own_bonds_Å": {"C1–N5": 1.47, "N5–C7": 1.47}, "bader_charge_e": -0.65, "bader_charges_e": {"C1": 0.3, "N5": -1.25, "C7": 0.31}, "work_function_eV": {"clean": 4.95, "with_it": 3.99}, "largest_move_of_a_slab_atom_Å": 0.18, "wavenumbers_cm-1": "1114i 84 105 122 191 198 260 285 376 504 800 888 1012 1057 1065 1127 1141 1191 1367 1391 1413 1419 1435 1448 2839 2904 2927 2966 2973 2989", "structure_Å": "C1 0.00 0.00 1.89; H2 -0.66 0.63 1.26; H3 -0.55 -0.91 2.18; H4 0.20 0.60 2.80; N5 1.26 -0.30 1.20; H6 1.99 1.00 0.76; C7 2.23 -0.89 2.13; H8 2.32 -0.25 3.02; H9 3.22 -0.96 1.65; H10 1.94 -1.91 2.45; Si(s) 1.10 -1.07 -0.50; Si(s) 3.01 1.84 -0.40"}}, "notes": ["No barrier was sought between the gas and its adsorbed state."], "run_times": ["a search for a fragment's poses with the learned potential PET-MAD (64 atoms): 232 s on 16 vCPUs (Intel Xeon).", "a search for a step's saddles with the learned potential PET-MAD (64 atoms): 347 s on 16 vCPUs (Intel Xeon).", "rev-vdW-DF2 search for a saddle and its ends in our DFT code, with the learned potential PET-MAD choosing the steps, 2 runs (64 atoms): 334 to 723 s each on 16 vCPUs (AMD EPYC, Intel Xeon).", "rev-vdW-DF2 relaxation of a slab in our DFT code (54 atoms): 18 s on 16 vCPUs (AMD EPYC).", "rev-vdW-DF2 single point on a slab in our DFT code, with a search for lower electronic states, 3 runs (54 to 64 atoms): 11 to 140 s each on 16 vCPUs (AMD EPYC).", "r²SCAN+rVV10 single point on a slab in our DFT code, with a search for lower electronic states, 2 runs (54 to 64 atoms): 94 to 105 s each on 16 vCPUs (Intel Xeon).", "optB88-vdW single point on a slab in our DFT code, with a search for lower electronic states, 2 runs (54 to 64 atoms): 29 to 50 s each on 16 vCPUs (Intel Xeon).", "RPBE single point on a slab in our DFT code, with a search for lower electronic states, 2 runs (54 to 64 atoms): 16 to 23 s each on 16 vCPUs (AMD EPYC).", "searches for saddles and their ends with a learned potential, and not DFT (64 atoms): 20 s on one shared H100.", "rev-vdW-DF2 force constants of an adsorbate by finite differences in our DFT code, 2 runs (64 atoms): 294 to 578 s each on 16 vCPUs (AMD EPYC, Intel Xeon)."]}